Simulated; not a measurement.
{"formula": "Pd4Au3In", "space_group": "I4/mmm", "property": "orbital make-up of the electronic states", "method": {"name": "r²SCAN, with Löwdin's projections of the states", "program": "our DFT code", "known_error": "In our tests on 61 crystals, our DFT code and VASP agreed within 0.05 eV on a centre and 1 point on a share nine times in ten, but another choice of orbitals often changes a share by 10 to 60% of itself, and typically moves a centre by 0.1 eV, or by 0.3 for an early metal's d and 0.7 for a metal's p."}, "notes": ["Our DFT code projects the states on free atoms' orbitals, made orthogonal by Löwdin's method, and our own script averages over energy, so counts and shares are approximate.", "A shell's centre is the mean energy of the middle 80% of its filled states, over all its element's atoms, and its marks are the means around their 10% and 90% points. Its count includes its share of the bonds, so a formally empty shell has one too.", "Energies are from the Fermi level, and states are counted down to −12 eV, or −17 for In 5s and In 5p. A shell may have gaps between its marks, so its centre is a mean and needn't be a level. Weight in a distant band can pull a mark far out, and the centre too.", "Densities of states are of both spins, and are converged to about 5%, except beside narrow peaks and in dips. Those at the Fermi level are averaged over about 0.1 eV, so beside a steep edge they take in its tail.", "The rest of the states lies in shells that aren't named, such as most elements' outer s, or in no orbital, as between the atoms. Most metals' empty p shells aren't projected on, so their neighbours' counts and shares take in part of that weight.", "These states are calculated without spin–orbit coupling, which would split Au 5d and In 5p."], "structure": {"cell": {"a": 4.227, "c": 14.701}, "sites": [["Pd", "8g", 0, 0.5, 0.1237], ["Au", "2a", 0, 0, 0], ["Au", "4e", 0, 0, 0.2491], ["In", "2b", 0, 0, 0.5]], "relaxed_in": "r²SCAN", "starting_structure": "a calculated one from the Alexandria database"}, "values": {"filled_shells": {"Pd 4d": {"electrons_per_atom": 9.4, "centre_eV": -2.4, "lower_mark_eV": -4.9, "upper_mark_eV": -0.9}, "Au 5d": {"electrons_per_atom": 9.7, "centre_eV": -4.07, "lower_mark_eV": -5.5, "upper_mark_eV": -1.5}, "In 5s": {"electrons_per_atom": 1.2, "centre_eV": -6.14, "lower_mark_eV": -8.3, "upper_mark_eV": -1.2}, "In 5p": {"electrons_per_atom": 2.0, "centre_eV": -4.03, "lower_mark_eV": -6.5, "upper_mark_eV": -1.2}}, "states_at_the_fermi_level_per_eV_per_atom": 0.17, "mean_states_per_eV_per_atom_in_ranges_from_the_fermi_level": {"−1.5 to 0 eV": 1.13, "−0.3 to 0 eV": 0.19, "0 to 0.3 eV": 0.21, "0 to 1.5 eV": 0.28}, "shares_at_the_fermi_level_percent": {"Pd 4d": 36, "In 5p": 15, "Au 5d": 14, "In 5s": 5, "the rest": 30}, "states_at_the_fermi_level_per_eV_per_atom_of_its_element": {"Pd 4d": 0.13, "Au 5d": 0.064, "In 5s": 0.07, "In 5p": 0.21}}, "ground_state": {"method": "r²SCAN", "program": "our DFT code", "energy_above_hull_meV_per_atom": 0, "magnetic_order": "none"}, "notes_on_the_results": {"notes": ["Within 1.5 eV of the Fermi level the density of states, per eV and atom and averaged over about 0.1 eV, is highest (2.24) at the lower end of that range. Within 1.5 eV of the Fermi level it is lowest (0.17) at the Fermi level."]}, "run_times": {"this_property": ["Our DFT code, r²SCAN single point with density of states (8 atoms, 9×9×9 k-mesh, 16×16×16 k-mesh for the density of states): 25 s on 16 vCPUs (AMD EPYC)."]}}